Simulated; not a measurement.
{"formula": "C12H12CuN2O6S", "space_group": "C2/c", "property": "band gap and magnetic moments under pressure", "method": {"name": "r²SCAN+rVV10, from cells of slightly less and more volume with the shape and atoms relaxed, at 0 K", "program": "dft", "known_error": "In our tests of r²SCAN on nine mostly stiff crystals without moments, the gap's dE/d ln V was on average 1.0 eV from the measured one and its dE/dP 7 meV per GPa, though a soft crystal's error per GPa can be many times that, and those tests say nothing of a magnet's slopes."}, "notes": ["Its molecules, chains or layers are only weakly bound to one another, so the modulus, and any slope per GPa, is rough.", "The remaining notes are on the crystal's structure and ground state.", "r²SCAN binds monovalent Cu in oxides too weakly against divalent Cu and the metal, by about 0.1 eV for each Cu atom in our test against measurement. So it makes Cu₂O unstable against CuO and Cu, though the real one is stable.", "Without a U, the gap in r²SCAN+rVV10 of a compound with moments on an open d shell can be several times too narrow.", "r²SCAN+rVV10 can choose the wrong magnetic order, or give one to a crystal that really has none."], "caution": "The crystal's structure or ground state is in some doubt; see the notes after the results.", "values": {"gap_slope_with_pressure_meV_per_GPa": 58.7, "gap_slope_with_log_volume_eV": -1.07, "least_direct_gap_slope_with_log_volume_eV": -1.08, "log_moment_slope_with_log_volume": null, "hydrostatic_bulk_modulus_GPa": 18.3}, "structure": {"cell": {"a": 14.703, "b": 13.683, "c": 7.009, "beta": 112.01}, "sites": [["N", "8f", 0.0917, 0.1865, 0.2632], ["H", "8f", 0.0832, 0.1492, 0.7544], ["H", "8f", 0.093, 0.4085, 0.1238], ["H", "8f", 0.0908, 0.4578, 0.325], ["H", "8f", 0.1882, 0.3866, 0.7194], ["H", "8f", 0.2139, 0.2624, 0.2758], ["H", "8f", 0.2362, 0.051, 0.7727], ["Cu", "4e", 0, 0.2956, 0.25], ["C", "8f", 0.047, 0.08, 0.7538], ["C", "8f", 0.0494, 0.0982, 0.2562], ["C", "8f", 0.0981, 0.0093, 0.2597], ["C", "8f", 0.183, 0.1901, 0.2706], ["C", "8f", 0.1952, 0.0153, 0.2692], ["C", "8f", 0.2374, 0.1056, 0.2737], ["O", "8f", 0.0408, 0.3044, 0.6269], ["O", "8f", 0.0788, 0.4289, 0.8926], ["O", "8f", 0.1007, 0.3937, 0.2693], ["S", "4e", 0, 0.6361, 0.25]], "relaxed_in": "r²SCAN+rVV10", "starting_structure": "a measured one from the Crystallography Open Database"}, "ground_state": {"method": "r²SCAN+rVV10", "program": "dft", "energy_above_hull_meV_per_atom": 188, "band_gap_eV": 2.0, "magnetic_order": "ferromagnetic", "kind_of_order_is_decided_in_this_method": false}, "notes_on_the_results": {"notes": ["With 2% less and more volume (steps of 0.02 in ln V), and the shape and atoms relaxed, in the same magnetic order, the pressure changes by +0.40 and −0.33 GPa, which is a bulk modulus of 18.3 GPa. Each 1% of volume changes a by 0.25%, b by 0.16% and c by 0.21%, and the angles too.", "The r²SCAN+rVV10 gap changes by +22 meV when squeezed and by −21 meV when stretched, so dE/d ln V is −1.07 eV and dE/dP is 58.7 meV per GPa.", "The gap stays direct, so the least direct gap has nearly the same slope.", "The moments are too weak for a slope, at 0.035 μB per atom. From the squeezed cell to the stretched one, the integral of the spin density's size is 0.035, 0.035 and 0.035 μB per atom.", "The remaining notes are on the crystal's structure and ground state.", "The magnetic order is undecided, since the lowest states are too close to rank with confidence."]}, "run_times": {"this_property": ["r²SCAN+rVV10 relaxation in a fixed cell, 9 runs (68 atoms, 75 k-points, spin-polarised): from 43 s (1 step) to 3.0 min (4 steps) on 16 vCPUs, summing to 16 min.", "r²SCAN+rVV10 single point with band energies, 3 runs (68 atoms, 75 k-points, spin-polarised): from 54 s (bands at 43 k-points) to 80 s (bands at 28 k-points) on 16 vCPUs, summing to 3.2 min.", "Together these used 5.1 vCPU-hours."]}}